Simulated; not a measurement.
{"formula": "MgHgZn2S4", "space_group": "I-42m", "property": "point defect", "of": {"defect": "Al on Zn's site"}, "method": {"name": "r²SCAN supercell at one k-point, searched from several starting structures in PBEsol, corrected for its size, and set against HSE06's band edges", "program": "VASP 6.6.1, with our DFT code for the band edges and the permittivity, and pydefect 0.10.1 for the correction"}, "notes": ["Charges from +1 to −1 were calculated, in a supercell of 48 atoms whose images lie 10.4 Å apart. There, at one mean-value k-point, away from Γ, VASP relaxed eleven defect structures with PBEsol, and then, with r²SCAN, the best at each charge that the defect held. A relaxation stops, often at its first step in the second functional, once it is predicted to gain under 4 meV more in the first or 8 meV in the second, and that gain is counted. One that runs out of steps may have up to 50 meV left. The size correction (after Kumagai and Oba) uses a static permittivity of 9.9.", "The remaining notes are on the crystal's structure and ground state.", "The gap in r²SCAN is typically 20 to 30% too narrow, by our tests."], "caution": "Some of these results are doubtful; see the notes after them.", "structure": {"cell": {"a": 5.544, "c": 11.337}, "sites": [["Mg", "2a", 0, 0, 0], ["Hg", "2b", 0, 0, 0.5], ["Zn", "4d", 0, 0.5, 0.25], ["S", "8i", 0.2406, 0.2406, 0.1358]], "relaxed_in": "r²SCAN", "starting_structure": "a calculated one from the Alexandria database"}, "values": {"host_band_gap_eV": 2.68, "stable_charges": [1, 0], "transition_levels": [{"charges": "+1/0", "above_valence_band_eV": 2.65, "below_conduction_band_eV": 0.03, "kind": "shallow donor"}], "formation_energy_with_fermi_level_at_valence_band_top_eV": {"+1": -1.43, "0": 1.22, "-1": 4.42}, "formation_energy_with_fermi_level_in_mid_gap_eV": -0.09, "growth_for_these_energies": {"favours_the_defect": "most", "chemical_potentials_from_elements_at_0_K_eV": {"Al": -2.51, "Zn": -1.48}, "in_equilibrium_with": ["the phases into which the crystal would decompose, in its place", "elemental Hg", "solid HgS from the Materials Project", "solid ZnS from the Materials Project", "solid ZnAl₂S₄ from the Materials Project"]}}, "ground_state": {"method": "r²SCAN", "program": "our DFT code", "energy_above_hull_meV_per_atom": 31, "magnetic_order": "none"}, "notes_on_the_results": {"notes": ["Aligned by the mean electrostatic potential, HSE06's valence-band top lies 0.42 eV below r²SCAN's, and its conduction-band bottom 0.19 eV above r²SCAN's, whose gap is 2.07 eV with the supercell's settings. These values leave out spin–orbit coupling, which hardly changes the ground state's gap. Unless it is said below, a deep level stays put while those edges move, so its depth changes by that edge's shift.", "The level (+1/0) is shallow: no deeper state of its electron was found by a search that began in PBEsol, and a hydrogen-like model with a calculated band mass of 0.22 free-electron masses binds it by roughly 0.03 eV. No negative state was found to be stable in the gap (though the crossing (+1/−1) lies only 0.25 eV inside the conduction band).", "At a charge of +1, it has 4 S at 2.27 Å, where Zn had 4 S at 2.35 Å.", "At a charge of −1 it or the atoms near it can rearrange, but the best such structure that was found misses being stable by 0.52 eV where it comes nearest: it has 4 S at 2.30 to 2.44 Å and 1 Hg at 2.63 Å, where Zn had 4 S at 2.35 Å, and lies 0.3 Å off the site, and one Hg atom has moved 1.4 Å towards the defect's site.", "These energies put the crystal 31 meV per atom above its competing phases of other formulas, so it is taken as level with them, which narrows the chemical potentials' range or fixes them.", "With the Fermi level less than 1.43 eV above the valence-band top its energy is below zero, so it would form until it had pushed the Fermi level back.", "Only the nearest neighbours are listed, so longer bonds may be left out. HSE06 often makes so wide a gap too narrow, by a few tenths of an eV or, in the widest, by over 2 eV, so levels may lie further from one edge or both than is given, and one just inside the true gap may be missed. The edges' error also passes into the formation energies of charged states, and of those with a shallow or localised carrier."], "on_the_method": {"known_error": "Twenty donors' levels were 0.15 eV from measured ones on average, but the seven deeper than 0.1 eV were 0.4 off and the worst 1.4; formation energies were 0.5 eV off for Schottky and Frenkel pairs, nearly all in halides, and a like calculation of neutral oxygen vacancies was 0.8 eV off."}}, "run_times": {"this_property": ["Our DFT code, r²SCAN single point (8 atoms, 75 k-points): 6 s on 4 vCPUs (AMD EPYC).", "Our DFT code, HSE06 single point (8 atoms, 75 k-points): 24 s on 16 vCPUs (AMD EPYC).", "Our DFT code, r²SCAN single point with band energies (8 atoms, 147 k-points, bands at 4 k-points): 8 s on 4 vCPUs (AMD EPYC).", "Our DFT code, r²SCAN DFPT Γ-point phonons, permittivity and Born charges with their ground state (8 atoms, 5×5×5 k-mesh, further k-points of its own for the field's response): 35 s on 16 vCPUs (AMD EPYC).", "pydefect, finite-size charge corrections, 14 runs: 2 to 3 s each on 4 vCPUs (AMD EPYC), summing to 33 s.", "Its runs, timed or not, include those on the perfect crystal, and any on an element, but not those behind its hull of competing phases."]}}